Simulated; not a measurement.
{"formula": "Sr4IrO6", "space_group": "R-3c", "property": "band gap and magnetic moments under pressure", "method": {"name": "r²SCAN, from cells of slightly less and more volume with the shape and atoms relaxed, at 0 K", "program": "dft", "known_error": "In our tests of r²SCAN on nine mostly stiff crystals without moments, the gap's dE/d ln V was on average 1.0 eV from the measured one and its dE/dP 7 meV per GPa, though a soft crystal's error per GPa can be many times that, and those tests say nothing of a magnet's slopes."}, "notes": ["The remaining notes are on the crystal's structure and ground state.", "The ground state's two gaps alone don't show whether spin–orbit coupling has inverted the bands.", "The magnetic orders were compared without spin–orbit coupling, which is strong on Ir, and can change which is lowest.", "r²SCAN can choose the wrong magnetic order, or give one to a crystal that really has none."], "caution": "Some of these results are doubtful; see the notes after them.", "values": {"gap_slope_with_pressure_meV_per_GPa": -11.2, "gap_slope_with_log_volume_eV": 1.19, "least_direct_gap_slope_with_log_volume_eV": 0.99, "log_moment_slope_with_log_volume": 0.05, "hydrostatic_bulk_modulus_GPa": 105}, "structure": {"cell": {"a": 9.759, "c": 11.85}, "sites": [["Sr", "6a", 0, 0, 0.25], ["Sr", "18e", 0.3659, 0, 0.25], ["Ir", "6b", 0, 0, 0], ["O", "36f", 0.0269, 0.1846, 0.4008]], "relaxed_in": "r²SCAN", "starting_structure": "a measured one from the Crystallography Open Database"}, "ground_state": {"method": "r²SCAN", "program": "dft", "energy_above_hull_meV_per_atom": 0, "band_gap_eV": 0.15, "band_gap_with_spin_orbit_eV": 0.12, "magnetic_order": "ferromagnetic", "kind_of_order_is_decided_in_this_method": false}, "notes_on_the_results": {"notes": ["With 1% less and more volume (steps of 0.01 in ln V), and the shape and atoms relaxed, in the same magnetic order, the pressure changes by +1.08 and −1.03 GPa, which is a bulk modulus of 105 GPa. Each 1% of volume changes a by 0.37% and c by 0.25%.", "The r²SCAN gap changes by −12 meV when squeezed and by +12 meV when stretched, so dE/d ln V is 1.19 eV and dE/dP is −11.2 meV per GPa.", "The least direct gap changes by −10 meV when squeezed and by +10 meV when stretched, so its dE/d ln V is 0.99 eV and its dE/dP is −9.4 meV per GPa.", "The integral of the spin density's size, which is 0.10 μB per atom, changes by −0.07% when squeezed and by +0.03% when stretched, so d ln m/d ln V is 0.05. The net moment doesn't change.", "A slope of under 1 eV in the volume is within the method's error, so even its sign is unsure.", "Spin–orbit coupling may invert the bands, and these values, which leave it out, could then be far off.", "The remaining notes are on the crystal's structure and ground state.", "The magnetic order is undecided, since the lowest states are too close to rank with confidence.", "A distortion to a lower symmetry strains the crystal by up to 0.9% and shifts atoms by up to 0.04 Å, which is averaged out in the structure that is given.", "Without a U, the gap in r²SCAN of a compound with moments on an open d shell can be several times too narrow."]}, "run_times": {"this_property": ["r²SCAN relaxation in a fixed cell, 9 runs (22 atoms, 128 k-points, spin-polarised): from 29 s (1 step) to 6.9 min (7 steps) on 16 vCPUs, summing to 20 min.", "r²SCAN single point with band energies, 3 runs (22 atoms, 128 k-points, bands at 134 k-points, spin-polarised): 38 s to 1.9 min each on 16 vCPUs (AMD EPYC), summing to 3.2 min.", "Together these used 6.1 vCPU-hours."]}}